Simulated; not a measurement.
{"material": "amorphous Be₂Nb₂O₇ on Si", "family": "amorphous insulators on silicon, germanium and other cubic channels", "design": {"channel": "Si", "host": "Nb", "guest": "Be", "share": 0.5, "nitrogen": 0}, "what": "one cell of amorphous Be₂Nb₂O₇", "formula": "Be20Nb20O70", "method": "Quenched from the melt with the learned potential PET-MAD, which also gave the vibrations, and relaxed with its cell in r²SCAN (our DFT code). The gap with vibrations is from one snapshot, so its difference from the gap at rest is noisy. A gap is at Γ. It passes over one filled level for every 20 anions, and up to as many empty ones that are spread over fewer than ten atoms. The number of empty levels that are passed over is 2 in r²SCAN, 2 in HSE06, and in dielectric-dependent PBE0 2 at rest and 3 in the snapshot. So those four gaps may not all end on the same level. With 2 empty levels passed over in each, and the same filled ones, the gaps would be 3.74, 4.84, 5.96 and 5.51 eV. Our DFT code is version 0.2.0, and VASP is version 6.6.1, in our patched build r10. PET-MAD gives forces in two ways, as the gradient of its energy and by a quicker direct prediction, which needn't agree with it. This cell was quenched with the gradient, and the glasses in the method's own check against measurements with the direct forces. The optical permittivity is from r²SCAN in VASP.", "check_against_measurements": {"summary": "This method failed its check, against internal photoemission from one group on 12 channels and photoemission from seven groups on silicon. Between channels, a change in the insulator's conduction edge over the channel's valence edge was 0.68 eV off (root mean square), where 0.5 was allowed and predicting no change gives 0.70. A change of insulator was 0.69 eV off for electrons, against 0.64, and 0.87 for holes, against 0.92. Without silica, both were about twice as far off as predicting no change. Against internal photoemission, the conduction edges of insulators other than silica lay 0.5 eV too low on silicon, on average, and 0.5 eV too high on germanium. Barriers for holes were 0.7 eV too high on average, and Al₂O₃'s and HfO₂'s on silicon 0.9 to 2.3 eV too high. Nine of the alloy channels weren't compared, SiGe among them. The channel's gap, which the barrier for electrons subtracts, is unchecked, as are the density, the permittivity and the bonds.", "properties": {}}, "caveats": ["By our own rule, a cell is partly crystallised if its cations' strongest Bragg peak is over half a perfect crystal's. Glassy ones have 0.15 to 0.4 of it, and some lie between.", "The hybrid's gaps of these glasses can miss those of real films by about 2 eV either way. Silica's is 9.9 eV against a measured 8.9 (Afanas'ev and Stesmans, 2000)."], "quench_ps": 14.4, "partly_crystallised": false, "density_g_cm3": 3.502, "optical_permittivity_zz": 3.474, "gap_ev": {"r2scan": 3.741, "hse06": 4.837, "dielectric_dependent_pbe0": 5.965, "dielectric_dependent_pbe0_with_vibrations": 5.576}, "cations": {"Be": {"anions_around": 3.55, "median_bond_angstrom": 1.598}, "Nb": {"anions_around": 5.55, "median_bond_angstrom": 1.954}}, "largest_force_left_ev_angstrom": 0.39, "structure_from_learned_potential": {"lattice_angstrom": [[11.911, 0.0, 0.0], [0.0, 11.911, 0.0], [0.0, 0.0, 11.911]], "sites_fractional": [["O", 0.4957, 0.0564, 0.9031], ["Nb", 0.8353, 0.9605, 0.1319], ["O", 0.8265, 0.552, 0.2446], ["O", 0.9417, 0.8873, 0.0559], ["O", 0.2691, 0.9212, 0.0179], ["Nb", 0.5908, 0.5186, 0.9392], ["Nb", 0.3008, 0.6981, 0.314], ["Nb", 0.143, 0.0659, 0.5265], ["Nb", 0.0249, 0.2683, 0.3952], ["O", 0.7085, 0.5285, 0.0378], ["Be", 0.2433, 0.7955, 0.003], ["O", 0.9993, 0.8966, 0.8314], ["O", 0.6797, 0.2146, 0.9357], ["O", 0.2695, 0.1287, 0.8955], ["O", 0.4089, 0.2841, 0.8224], ["O", 0.0391, 0.1357, 0.798], ["Be", 0.4396, 0.6905, 0.0123], ["O", 0.3584, 0.8405, 0.3303], ["O", 0.5055, 0.381, 0.966], ["O", 0.0197, 0.6631, 0.8241], ["Be", 0.7518, 0.2975, 0.4281], ["Be", 0.3321, 0.9505, 0.3887], ["Be", 0.2312, 0.4491, 0.7665], ["O", 0.8334, 0.0629, 0.8698], ["O", 0.3854, 0.0028, 0.6912], ["O", 0.0789, 0.3293, 0.0069], ["O", 0.4568, 0.3289, 0.4324], ["Be", 0.8026, 0.1732, 0.9315], ["O", 0.9655, 0.3634, 0.7998], ["O", 0.4096, 0.6084, 0.2614], ["Nb", 0.3052, 0.293, 0.4782], ["Be", 0.3658, 0.3073, 0.1206], ["O", 0.2051, 0.3145, 0.7682], ["O", 0.0575, 0.1092, 0.3991], ["O", 0.5169, 0.7899, 0.0352], ["Nb", 0.9176, 0.0131, 0.7493], ["O", 0.5952, 0.5024, 0.2387], ["Be", 0.9505, 0.5971, 0.2832], ["O", 0.6174, 0.9798, 0.6148], ["O", 0.0194, 0.2873, 0.2315], ["Be", 0.7166, 0.4994, 0.2852], ["O", 0.0021, 0.6211, 0.3979], ["O", 0.8761, 0.2724, 0.4173], ["O", 0.2301, 0.9563, 0.4667], ["Nb", 0.5759, 0.2774, 0.8416], ["Be", 0.5901, 0.7497, 0.7787], ["Be", 0.2709, 0.5785, 0.9514], ["Be", 0.7099, 0.9276, 0.3519], ["O", 0.2955, 0.3471, 0.0224], ["O", 0.0189, 0.6324, 0.5985], ["O", 0.5888, 0.1691, 0.7186], ["Nb", 0.7206, 0.8265, 0.5596], ["O", 0.6356, 0.7456, 0.6601], ["Be", 0.3744, 0.3839, 0.9209], ["Nb", 0.8633, 0.5732, 0.0761], ["O", 0.9001, 0.1029, 0.1526], ["O", 0.3973, 0.0593, 0.3537], ["O", 0.1418, 0.1119, 0.0917], ["O", 0.0484, 0.0005, 0.6248], ["O", 0.5708, 0.6454, 0.8534], ["O", 0.8573, 0.702, 0.9858], ["O", 0.3727, 0.1773, 0.138], ["O", 0.1984, 0.6967, 0.2036], ["Nb", 0.5185, 0.0163, 0.7432], ["Be", 0.0546, 0.6034, 0.7194], ["O", 0.8517, 0.1427, 0.6529], ["O", 0.808, 0.8906, 0.2626], ["O", 0.7734, 0.9989, 0.4593], ["O", 0.2331, 0.6343, 0.4499], ["O", 0.3097, 0.4899, 0.8602], ["Nb", 0.4968, 0.0783, 0.2388], ["O", 0.1191, 0.7513, 0.0139], ["Be", 0.2945, 0.2307, 0.8211], ["Nb", 0.7271, 0.0954, 0.5696], ["O", 0.058, 0.4212, 0.4401], ["O", 0.919, 0.4676, 0.99], ["Nb", 0.9923, 0.7749, 0.9273], ["O", 0.2571, 0.4254, 0.538], ["O", 0.6746, 0.2156, 0.4891], ["O", 0.1486, 0.5174, 0.6899], ["O", 0.271, 0.168, 0.5687], ["Nb", 0.1268, 0.5401, 0.5151], ["O", 0.621, 0.0031, 0.2804], ["O", 0.0011, 0.6117, 0.161], ["Be", 0.4765, 0.53, 0.1779], ["O", 0.8376, 0.7353, 0.5204], ["Nb", 0.5563, 0.9283, 0.9891], ["O", 0.8983, 0.2435, 0.9855], ["O", 0.6993, 0.9598, 0.0421], ["O", 0.5784, 0.222, 0.2396], ["O", 0.3209, 0.6996, 0.967], ["O", 0.213, 0.2751, 0.3624], ["Nb", 0.0565, 0.2663, 0.7265], ["Be", 0.9435, 0.673, 0.5], ["Nb", 0.2896, 0.0731, 0.034], ["Be", 0.1249, 0.6362, 0.1085], ["O", 0.6982, 0.3959, 0.3663], ["Be", 0.961, 0.355, 0.9352], ["O", 0.0621, 0.2419, 0.5678], ["O", 0.6498, 0.8329, 0.4246], ["O", 0.4278, 0.3936, 0.1997], ["O", 0.5677, 0.8729, 0.8283], ["O", 0.4805, 0.5733, 0.0508], ["Nb", 0.0158, 0.2081, 0.0975], ["Be", 0.1823, 0.4096, 0.0257], ["O", 0.6399, 0.4158, 0.8101], ["O", 0.8196, 0.9216, 0.6718], ["Nb", 0.545, 0.3579, 0.3045], ["O", 0.1797, 0.5381, 0.0357], ["O", 0.4578, 0.9936, 0.1067]]}, "structure_after_r2scan": {"lattice_angstrom": [[12.053, -0.557, -0.248], [-0.557, 11.616, -0.373], [-0.248, -0.373, 10.738]], "sites_fractional": [["O", 0.4956, 0.07, 0.8491], ["Nb", 0.8212, 0.9765, 0.0804], ["O", 0.825, 0.6033, 0.2514], ["O", 0.9242, 0.8744, 0.0565], ["O", 0.3166, 0.9256, 0.9715], ["Nb", 0.5455, 0.4937, 0.9307], ["Nb", 0.311, 0.7371, 0.3498], ["Nb", 0.1309, 0.0746, 0.5044], ["Nb", 0.0538, 0.2756, 0.3673], ["O", 0.674, 0.4999, 0.0314], ["Be", 0.265, 0.7988, 0.9784], ["O", 0.0173, 0.8648, 0.8362], ["O", 0.6956, 0.1998, 0.85], ["O", 0.2978, 0.1595, 0.8985], ["O", 0.4075, 0.248, 0.7153], ["O", 0.0529, 0.1189, 0.8433], ["Be", 0.4525, 0.6821, 0.995], ["O", 0.3751, 0.888, 0.3359], ["O", 0.4727, 0.3338, 0.947], ["O", 0.0155, 0.6277, 0.8476], ["Be", 0.8037, 0.3424, 0.4338], ["Be", 0.3454, 0.9773, 0.446], ["Be", 0.247, 0.4367, 0.7341], ["O", 0.845, 0.0174, 0.8846], ["O", 0.4021, 0.946, 0.5792], ["O", 0.0751, 0.3396, 0.9839], ["O", 0.4878, 0.3465, 0.4855], ["Be", 0.8153, 0.149, 0.8509], ["O", 0.9775, 0.4022, 0.785], ["O", 0.4078, 0.6388, 0.2975], ["Nb", 0.3463, 0.2711, 0.544], ["Be", 0.3566, 0.3215, 0.1686], ["O", 0.1933, 0.3059, 0.7735], ["O", 0.0303, 0.1108, 0.3736], ["O", 0.5135, 0.8006, 0.0485], ["Nb", 0.9434, 0.9713, 0.7554], ["O", 0.6005, 0.5531, 0.3042], ["Be", 0.9554, 0.6425, 0.2704], ["O", 0.6558, 0.9514, 0.633], ["O", 0.0788, 0.2697, 0.1972], ["Be", 0.7327, 0.5684, 0.3523], ["O", 0.0021, 0.6371, 0.4055], ["O", 0.9146, 0.3225, 0.3767], ["O", 0.2103, 0.9635, 0.4424], ["Nb", 0.5592, 0.2459, 0.8047], ["Be", 0.5448, 0.7287, 0.7652], ["Be", 0.2733, 0.5729, 0.9486], ["Be", 0.703, 0.9502, 0.3483], ["O", 0.2819, 0.3567, 0.0639], ["O", 0.9739, 0.5697, 0.6086], ["O", 0.5779, 0.1451, 0.6426], ["Nb", 0.7175, 0.7849, 0.5573], ["O", 0.6036, 0.7158, 0.6433], ["Be", 0.3449, 0.3675, 0.9452], ["Nb", 0.8245, 0.5655, 0.0728], ["O", 0.9069, 0.1213, 0.1173], ["O", 0.4007, 0.1111, 0.4223], ["O", 0.1431, 0.0779, 0.0654], ["O", 0.0351, 0.0032, 0.6175], ["O", 0.5298, 0.6367, 0.8607], ["O", 0.8341, 0.678, 0.9616], ["O", 0.3532, 0.1882, 0.1795], ["O", 0.1954, 0.7037, 0.2401], ["Nb", 0.5161, 0.9831, 0.6901], ["Be", 0.0229, 0.53, 0.7396], ["O", 0.8602, 0.1301, 0.7015], ["O", 0.7712, 0.9375, 0.2274], ["O", 0.7771, 0.0384, 0.4506], ["O", 0.2381, 0.6784, 0.499], ["O", 0.3245, 0.4733, 0.8643], ["Nb", 0.4879, 0.1045, 0.2811], ["O", 0.1456, 0.7704, 0.0245], ["Be", 0.282, 0.2028, 0.7617], ["Nb", 0.7366, 0.1208, 0.5829], ["O", 0.1283, 0.4374, 0.4194], ["O", 0.8926, 0.4428, 0.0245], ["Nb", 0.997, 0.7472, 0.9572], ["O", 0.3066, 0.4072, 0.6031], ["O", 0.7524, 0.2673, 0.5322], ["O", 0.1519, 0.5202, 0.6892], ["O", 0.2468, 0.1393, 0.629], ["Nb", 0.1191, 0.5668, 0.5212], ["O", 0.5929, 0.0158, 0.3237], ["O", 0.9953, 0.6507, 0.1323], ["Be", 0.4796, 0.5542, 0.2217], ["O", 0.7879, 0.651, 0.4872], ["Nb", 0.5184, 0.9365, 0.9804], ["O", 0.9085, 0.2382, 0.9151], ["O", 0.6668, 0.9828, 0.0071], ["O", 0.5826, 0.2434, 0.2734], ["O", 0.3301, 0.6959, 0.9503], ["O", 0.2149, 0.2316, 0.4323], ["Nb", 0.0382, 0.2587, 0.7479], ["Be", 0.9106, 0.6224, 0.5049], ["Nb", 0.2951, 0.0806, 0.0352], ["Be", 0.1348, 0.6544, 0.1136], ["O", 0.7298, 0.4334, 0.3889], ["Be", 0.9537, 0.3724, 0.929], ["O", 0.0415, 0.2443, 0.5794], ["O", 0.6703, 0.8303, 0.4105], ["O", 0.4427, 0.412, 0.2397], ["O", 0.5108, 0.8532, 0.8031], ["O", 0.4719, 0.5669, 0.0697], ["Nb", 0.0302, 0.185, 0.0347], ["Be", 0.1753, 0.418, 0.047], ["O", 0.604, 0.4029, 0.7878], ["O", 0.8449, 0.8613, 0.6531], ["Nb", 0.5692, 0.393, 0.3519], ["O", 0.1814, 0.5475, 0.041], ["O", 0.4596, 0.0375, 0.1079]]}, "run_times": ["r²SCAN and HSE06 on the channel's crystal in our DFT code (8 atoms): 26 s on 16 vCPUs (Intel Xeon).", "melt and quench of the insulator on the channel with PET-MAD, 10 runs (225 atoms): 705 to 1,757 s each on 16 vCPUs (AMD EPYC, Intel Xeon).", "r²SCAN relaxation of the stack in our DFT code, 10 runs (225 atoms): 147 to 414 s each on 16 vCPUs (AMD EPYC, Intel Xeon).", "melt, quench and vibrations of the glass with PET-MAD, on its energy's gradient, 6 runs (110 atoms): 6,662 to 7,071 s each on 4 vCPUs (AMD EPYC).", "r²SCAN relaxation of the glass in our DFT code, 6 runs (110 atoms): 147 to 1,696 s each on 16 vCPUs (AMD EPYC, Intel Xeon).", "levels of the glass in our DFT code, once with HSE06 and twice with dielectric-dependent PBE0, 6 runs (110 atoms): 192 to 618 s each on 16 vCPUs (AMD EPYC)."]}